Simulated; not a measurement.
{"formula": "TlBiHgF6", "space_group": "P-31c", "property": "relaxed structure and formation energy", "method": {"name": "r²SCAN", "program": "dft", "known_error": "On oxides and halides in our tests, it missed measured formation enthalpies by 0.07 eV per atom and volumes by 1% on average. Its competing phases and elements may have used any of our builds. Put on one zero, their energies agreed within 0.13 meV per atom in nine of ten, but about one magnetic run in fifty ended in another state."}, "notes": ["A learned potential took the relaxation's first steps, and DFT finished it. No distortion of lower symmetry was looked for, except any that an order of spins or orbitals brings, so the crystal may be unstable against one.", "The values with spin–orbit coupling rest on a further run, with no atom moved. All the others leave it out. In our tests on four compounds of Pb, formation energies lay 0.12 eV per atom below measured enthalpies on average without the coupling, and 0.03 below with it.", "The hull is built from a list of measured and predicted phases of these elements, in the same method. Most of those were relaxed by a learned potential and then loosely by DFT, which in a few left the potential's cell as it was.", "Without spin–orbit coupling, which lowers free atoms of Tl, Pb, Bi and Po, the cohesive energy is too high.", "Our list of phases has no other structure of this formula, so none was compared."], "caution": "Some of these results are doubtful; see the notes after them.", "values": {"formation_energy_eV_per_atom": -2.044, "energy_above_hull_meV_per_atom": 94, "cohesive_energy_eV_per_atom": 3.17, "band_gap_eV": 3.15, "gap_is_direct": false, "least_direct_gap_eV": 3.5, "density_g_per_cm3": 6.6, "volume_Å3_per_atom": 20.35, "magnetic_order": "none", "formation_energy_with_spin_orbit_eV_per_atom": -1.95, "band_gap_with_spin_orbit_eV": 3.05, "least_direct_gap_with_spin_orbit_eV": 3.4, "dimensions_of_bonding": 3, "is_polar": false, "nearest_neighbours_Å": {"Bi–F": 2.27, "Hg–F": 2.32, "Tl–F": 2.79}, "neighbours": {"Tl": "6 F at 2.79 Å [TlF₆ octahedron, angles 87 to 93°]", "Bi": "6 F at 2.27 Å [BiF₆ octahedron, angles 76 to 96°]", "Hg": "6 F at 2.32 Å [HgF₆ octahedron, angles 75 to 97°]", "F": "1 Bi at 2.27 Å, 1 Hg at 2.32 Å (Bi–F–Hg 104°) and 1 Tl at 2.79 Å"}, "shortest_distances_of_other_pairs_Å": {"Bi–Hg": 3.63}, "lowest_mixture_of_other_formulas": [{"formula": "TlBi3F10", "space_group": "Fm-3m", "share_of_atoms": 0.518, "formation_energy_eV_per_atom": -2.524, "structure_is_from": "the Materials Project"}, {"formula": "Tl3F5", "space_group": "Pnma", "share_of_atoms": 0.198, "formation_energy_eV_per_atom": -2.007, "structure_is_from": "Alexandria"}, {"formula": "HgF2", "space_group": "Fm-3m", "share_of_atoms": 0.185, "formation_energy_eV_per_atom": -1.614, "structure_is_from": "the Materials Project"}, {"formula": "HgF", "space_group": "I4/mmm", "share_of_atoms": 0.099, "formation_energy_eV_per_atom": -1.358, "structure_is_from": "the Materials Project"}], "energy_above_that_mixture_meV_per_atom": 94}, "structure": {"cell": {"a": 6.288, "c": 10.696}, "sites": [["Tl", "2b", 0, 0, 0], ["Bi", "2c", "1/3", "2/3", 0.25], ["Hg", "2d", "2/3", "1/3", 0.25], ["F", "12i", 0.0054, 0.3754, 0.142]], "relaxed_in": "r²SCAN", "before_relaxation": {"source": "a calculated one from the Alexandria database", "space_group": "P-31c", "cell": {"a": 6.363, "c": 10.892}, "sites": [["Tl", "2b", 0, 0, 0], ["Bi", "2c", "1/3", "2/3", 0.25], ["Hg", "2d", "2/3", "1/3", 0.25], ["F", "12i", 0.008, 0.3767, 0.1424]]}}, "notes_on_the_results": {"notes": ["Through its 6 F, Tl shares corners with 6 Bi and 6 Hg. Through its 6 F, Bi shares edges with 3 Hg, and corners with 6 Tl. Through its 6 F, Hg shares edges with 3 Bi, and corners with 6 Tl.", "The formation energy is relative to hcp Tl, rhombohedral Bi, solid Hg and F₂ molecules.", "No moments survive from a start with parallel spins.", "The band gap is indirect, from Γ to M. The least direct gap lies at a point near k = (0.43, 0, 0). Here k is in the reciprocal axes of the conventional cell.", "Spin–orbit coupling narrows the gap in r²SCAN little, if at all. In our tests on such compounds of Pb, Bi or Po, that gap was typically 20 to 30% narrower than HSE06's, which may itself be too wide."]}, "run_times": {"relaxation_and_ground_state": ["The learned potential PET-MAD, first guess at the structure, which DFT may not use (18 atoms): 14 s on 4 vCPUs (Intel Xeon).", "r²SCAN single point, 2 runs (18 atoms, 32 k-points): 10 s and 18 s (spin-polarised) on 4 vCPUs (Intel Xeon).", "r²SCAN relaxation (18 atoms, 32 k-points, 8 steps): 29 s on 4 vCPUs (Intel Xeon).", "r²SCAN relaxation (18 atoms, 144 k-points, 2 steps): 9 s on 16 vCPUs (Intel Xeon).", "r²SCAN single point with band energies, 2 runs (18 atoms, 48 k-points): 9 s (bands at 33 k-points) and 11 s (bands at 38 k-points) on 16 vCPUs (Intel Xeon).", "r²SCAN+SOC single point with band energies (18 atoms, 32 k-points, bands at 10 k-points): 21 s on 16 vCPUs (Intel Xeon).", "Together these used 18 vCPU-minutes."]}}